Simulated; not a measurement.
{"step": "Ru(PhEt)(chd)* + O* → Ru(cyclo[C(CHCH3)CHCHCHCHCH])(chd)* + OH*", "abbreviations": {"PhEt": "ethylbenzene, C8H10", "chd": "1,3-cyclohexadiene, C6H8"}, "face": "Ru(10-11)", "about": "Part of a network of reactions for the thermal atomic layer deposition of Ru on itself. The slab was cut from the crystal at rev-vdW-DF2's lattice (a = 2.711, c = 4.276 Å), and is 6.5 Å thick, with its lowest 50% of atoms held. In rev-vdW-DF2 its surface energy is 10% above that of the lowest face that was tried, (0001). In rev-vdW-DF2's tests of this slab with Cl, CO and an adatom, a finer k-mesh than the energies' moved an energy of adsorption by up to 0.02 eV (1.0%), a wider cell (where the site was the same) by 0.008 eV (0.4%), and more held layers by 0.09 eV (4.8%), where the percentages are of those energies' mean size.", "method": "Plane-wave PAW DFT in our DFT code. rev-vdW-DF2 made the structures and vibrations, from starts that learned potentials proposed, and r²SCAN+rVV10, optB88-vdW and RPBE are single points on those structures. optB88-vdW is close kin to rev-vdW-DF2, so their agreement shows little, and RPBE has no dispersion, so it binds large fragments too weakly. A star marks what is adsorbed. Each fragment is alone in its cell on a clean face, where a film that grows is crowded and rough. Energies are electronic, with no zero-point energy unless they say so. The slab is Ru96, with its lowest 48 atoms held, in a cell of 1.59 nm² by 27.5 Å, with a dipole correction. Its k-mesh is 2×2 shifted for structures and 2×2 shifted for energies, which are extrapolated from a Gaussian smearing of 0.2 eV. Each energy had a search for lower electronic states. rev-vdW-DF2's also tested for a magnet, and the other methods have spin only where it found one. Wavenumbers are with the slab held still, so by the reduced mass the stretch of a bond to one of its atoms is too low, by up to about half where that atom is much the lighter. Reactants and products are each at their lowest found, and apart, from runs that aren't among those timed here. For a metal complex that any cycle doses, a whole silane, H2, O2, O3 and N2O, that is only among the forms in which it lands from the gas. Atoms count as bonded within 1.22 times the sum of their covalent radii plus 0.1 Å, and hollows of different stacking aren't told apart.", "search": "The learned potential PET-MAD began 18 scans and 40 guesses with the bonds half made, and refined the lowest, which it also tried at 24 other places. Another learned potential climbed from 32 copies of the lowest tops. DFT tried 3 of the lowest paths, and a lower one may exist. Moves between sites and conformers are taken to be faster than the step. One calculator jumped between all these structures, which is the likely cause of any warning on its trajectory's energy.", "known_errors": ["Against 15 barriers of small molecules on Ru, Rh, Ir and NiAl, derived from measurements (three are those of functionals that match molecular beams, one of them RPBE), the mean absolute error was 0.41 eV (46% of the mean size) in rev-vdW-DF2, 0.50 (55%) in r²SCAN+rVV10, 0.35 (39%) in optB88-vdW and 0.16 (18%) in RPBE. On average rev-vdW-DF2 put the 7 from the gas 0.56 eV (77%) too low, the 5 splittings on the surface 0.29 eV (31%) too low and the 3 recombinations 0.28 eV (22%) too high. In rev-vdW-DF2, 29 differences between them of over 0.2 eV (0.87 on average) were 58% off, and 86% had the right sign. So rev-vdW-DF2 missed our pass mark (0.2 eV and 25%, with differences under 50% off and 85% right in sign). RPBE met it. Trends between faces are barely tested. No measured case had a halogen, a precursor or a large ligand, or was on Mo or a silicide.", "In all 26 whole reactions that were checked against tabulated enthalpies (of metal halides, carbonyls and RuO₄), all four methods put the way from the gaseous precursor to the film too far uphill, by a mean 1.6 to 1.9 eV a molecule (47% to 57% of the mean size). Their spread doesn't show this error, and how it's shared among the steps is unknown.", "A random 162 steps were searched again on PET-MAD alone, about three times as hard and from another seed. In rev-vdW-DF2 its top was over 0.1 eV lower (about 14% of a typical barrier) in 24, and that much higher in 11. Only 10 of the lower ones were converged saddles that lead to the products, and those were at most 0.5 eV lower.", "As a test of the program alone, VASP made r²SCAN+rVV10 single points on the same structures for 1099 steps of smaller fragments without spin. Its barriers differed from our DFT code's by a mean 0.004 eV (0.6% of their mean size), and by at most 0.03."], "outcome": "The top is a saddle that was converged on DFT's forces, with a negative curvature along its mode. DFT relaxations from its two sides gave the structures before and after it. Those could stop at 0.05 eV/Å, so either may be a shelf and no true minimum.", "top_above_the_reactants_eV": {"r²SCAN+rVV10": 1.69, "optB88-vdW": 1.6, "RPBE": 1.73}, "reaction_energy_eV": {"rev-vdW-DF2": -2.88, "r²SCAN+rVV10": -3.23, "optB88-vdW": -2.73, "RPBE": -1.43, "range": "1.80 eV, 70% of their mean size (0.50 eV without RPBE)", "signs": "agree"}, "rates": {"about": "By transition-state theory, at kT/h over the highest in free energy of the top and the two sides, with no tunnelling, diffusion or count of equivalent paths. Where two fragments meet, a constant is per site, and is to be multiplied by both coverages. The adsorbate's atoms vibrate harmonically on a rigid slab, with imaginary modes and those under 50 cm⁻¹ raised to that, which understates the entropy of what is loosely bound.", "°C": [200, 300, 400], "forward": {"rev-vdW-DF2_zero_point_change_to_the_top_eV": -0.15, "rev-vdW-DF2_prefactor_over_the_top_at_300_°C_per_s": "9.3e+12", "log10_rate_constant_per_s": {"rev-vdW-DF2": [-2.8, 0.0, 2.0], "r²SCAN+rVV10": [-3.5, -0.6, 1.5], "optB88-vdW": [-2.6, 0.2, 2.1], "RPBE": [-3.9, -0.9, 1.2], "range": [1.3, 1.1, 0.9], "range_without_RPBE": [0.9, 0.8, 0.6]}}, "backward": {"rev-vdW-DF2_zero_point_change_to_the_top_eV": -0.01, "rev-vdW-DF2_prefactor_over_the_top_at_300_°C_per_s": "1.3e+14", "log10_rate_constant_per_s": {"rev-vdW-DF2": [-33.8, -25.4, -19.5], "r²SCAN+rVV10": [-38.2, -29.0, -22.6], "optB88-vdW": [-32.0, -24.0, -18.3], "RPBE": [-19.4, -13.6, -9.4], "range": [18.8, 15.4, 13.2], "range_without_RPBE": [6.2, 5.0, 4.3]}}}, "in_rev-vdW-DF2": {"apart": {"Ru(PhEt)(chd)*": "C to 1 Ru (×5)", "O*": "O to 3 Ru", "Ru(cyclo[C(CHCH3)CHCHCHCHCH])(chd)*": "Ru to 4 Ru; C to 1 Ru (×6); C to 2 Ru (×2)", "OH*": "O to 3 Ru"}, "along_the_path": {"before": {"eV_against_the_top_on_the_structures_mesh": -1.54, "parting_C6–H8_Å": 1.14, "forming_H8–O34_Å": 2.96, "bonded": "C to 1 Ru (×5); O to 3 Ru"}, "top": {"eV_against_the_top_on_the_structures_mesh": 0.0, "parting_C6–H8_Å": 1.57, "forming_H8–O34_Å": 1.08, "bonded": "C to 1 Ru (×5); O to 2 Ru"}, "after": {"eV_against_the_top_on_the_structures_mesh": -0.29, "parting_C6–H8_Å": 2.23, "forming_H8–O34_Å": 0.98, "bonded": "C to 1 Ru (×5); O to 2 Ru"}}, "at_the_top": {"bonds_to_the_slab_Å": {"C10–Ru(s)": [2.2], "C12–Ru(s)": [2.25], "C14–Ru(s)": [2.23], "C16–Ru(s)": [2.21], "C18–Ru(s)": [2.28], "O34–Ru(s)": [2.02, 2.04]}, "own_bonds_Å": {"C2–C6": 1.5, "Ru1–C9": 2.21, "C6–C9": 1.42, "Ru1–C10": 2.36, "C9–C10": 1.47, "Ru1–C12": 2.3, "C10–C12": 1.48, "Ru1–C14": 2.25, "C12–C14": 1.47, "Ru1–C16": 2.28, "C14–C16": 1.47, "Ru1–C18": 2.5, "C9–C18": 1.49, "C16–C18": 1.5, "Ru1–C20": 2.12, "Ru1–C22": 2.13, "C20–C22": 1.43, "Ru1–C24": 2.15, "C22–C24": 1.43, "C24–C26": 1.52, "C26–C29": 1.54, "Ru1–C32": 2.12, "C20–C32": 1.44, "C29–C32": 1.52}, "bader_charge_e": -0.79, "bader_charges_e": {"Ru1": 0.65, "C2": 0.02, "C6": -0.11, "C9": -0.08, "C10": -0.17, "C12": -0.18, "C14": -0.19, "C16": -0.2, "C18": -0.15, "C20": -0.11, "C22": -0.1, "C24": -0.11, "C26": 0.06, "C29": 0.06, "C32": -0.09, "O34": -0.98}, "work_function_eV": {"clean": 5.2, "with_it": 4.17}, "d_band_centre_of_the_bonded_atoms_when_clean_eV": -1.37, "largest_move_of_a_slab_atom_Å": 0.15, "wavenumbers_cm-1": "409i 38 49 57 66 72 94 107 126 128 139 159 202 205 224 230 290 317 326 362 386 391 414 427 431 439 493 506 511 533 555 566 576 605 728 750 782 793 812 817 823 831 836 860 861 876 883 917 919 925 950 979 984 994 1004 1010 1045 1050 1056 1072 1089 1092 1122 1163 1166 1221 1223 1232 1238 1288 1297 1310 1320 1339 1341 1358 1380 1404 1408 1416 1426 1436 1441 1449 1700 2880 2896 2909 2938 2952 2971 2991 3004 3019 3020 3029 3045 3055 3060 3065 3065 3074", "structure_Å": "Ru1 0.00 0.00 3.98; C2 0.21 3.89 3.54; H3 -0.29 4.83 3.79; H4 0.79 3.59 4.44; H5 0.94 4.11 2.74; C6 -0.78 2.84 3.13; H7 -1.71 2.78 3.72; H8 -1.78 3.46 2.10; C9 -0.40 1.61 2.53; C10 1.00 1.25 2.25; H11 1.78 1.91 2.62; C12 1.34 -0.18 2.12; H13 2.36 -0.49 2.34; C14 0.30 -1.22 2.12; H15 0.58 -2.25 2.38; C16 -1.10 -0.79 2.15; H17 -1.88 -1.49 2.46; C18 -1.44 0.66 2.05; H19 -2.46 0.90 2.39; C20 0.73 0.65 5.87; H21 1.17 1.64 6.01; C22 -0.67 0.42 5.96; H23 -1.36 1.24 6.16; C24 -1.11 -0.89 5.59; H25 -2.18 -1.04 5.47; C26 -0.34 -2.12 6.06; H27 -0.62 -2.98 5.43; H28 -0.64 -2.38 7.09; C29 1.19 -1.88 5.98; H30 1.66 -1.98 6.97; H31 1.66 -2.64 5.33; C32 1.48 -0.50 5.42; H33 2.53 -0.32 5.13; O34 -2.56 3.92 1.51; Ru(s) 1.24 0.83 0.10; Ru(s) -0.59 -1.39 0.08; Ru(s) -1.44 1.14 -0.18; Ru(s) -3.52 2.85 0.07; Ru(s) -1.71 5.03 0.05"}}, "notes": ["Ru(PhEt)(chd)* is taken as it lands from the gas, with no full bond from its Ru to the slab. A form with one may be much lower, and may be the one in which it lands on another face.", "Whatever has over nine atoms other than H is in a wider cell than the rest. Each energy is taken against its own cell's clean slab."], "doubts": ["Some of these results are doubtful; see the notes after them."], "notes_on_the_results": {"doubts": ["Ru(cyclo[C(CHCH3)CHCHCHCHCH])(chd)* has a ring that lies on the slab, and holds its Ru by only one carbon, so it's well on the way to splitting."]}, "run_times": ["a search for a fragment's poses with the learned potential PET-MAD (129 atoms): 984 s on 16 vCPUs (AMD EPYC).", "a search for a step's saddles with the learned potential PET-MAD (130 atoms): 2,364 s on 16 vCPUs (AMD EPYC).", "rev-vdW-DF2 search for a saddle and its ends in our DFT code, with the learned potential PET-MAD choosing the steps, 2 runs (130 atoms): 2,034 to 8,129 s each on 16 vCPUs (AMD EPYC, Intel Xeon).", "rev-vdW-DF2 relaxation of a slab in our DFT code (96 atoms): 107 s on 16 vCPUs (Intel Xeon).", "rev-vdW-DF2 single point on a slab in our DFT code, with a search for lower electronic states, 3 runs (96 to 130 atoms): 41 to 1,218 s each on 16 vCPUs (AMD EPYC, Intel Xeon).", "r²SCAN+rVV10 single point on a slab in our DFT code, with a search for lower electronic states, 2 runs (96 to 130 atoms): 284 to 451 s each on 16 vCPUs (AMD EPYC).", "optB88-vdW single point on a slab in our DFT code, with a search for lower electronic states, 2 runs (96 to 130 atoms): 58 to 76 s each on 16 vCPUs (AMD EPYC).", "RPBE single point on a slab in our DFT code, with a search for lower electronic states, 2 runs (96 to 130 atoms): 48 to 76 s each on 16 vCPUs (AMD EPYC).", "searches for saddles and their ends with a learned potential, and not DFT (130 atoms): 25 s on one shared H100.", "rev-vdW-DF2 force constants of an adsorbate by finite differences in our DFT code, 6 runs (130 atoms): 1,260 to 5,188 s each on 16 vCPUs (AMD EPYC, Intel Xeon)."]}